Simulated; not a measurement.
{"formula": "La4AuSn8", "space_group": "Pmm2", "property": "orbital make-up of the electronic states", "method": {"name": "r²SCAN, with Löwdin's projections of the states", "program": "our DFT code", "known_error": "In our tests on 61 crystals, our DFT code and VASP agreed within 0.05 eV on a centre and 1 point on a share nine times in ten, but another choice of orbitals often changes a share by 10 to 60% of itself, and typically moves a centre by 0.1 eV, or by 0.3 for an early metal's d and 0.7 for a metal's p."}, "notes": ["Our DFT code projects the states on free atoms' orbitals, made orthogonal by Löwdin's method, and our own script averages over energy, so counts and shares are approximate.", "A shell's centre is the mean energy of the middle 80% of its filled states, over all its element's atoms, and its marks are the means around their 10% and 90% points. Its count includes its share of the bonds, so a formally empty shell has one too.", "Energies are from the Fermi level, and states are counted down to −12 eV, or −17 for La 5d, Sn 5s and Sn 5p. A shell may have gaps between its marks, so its centre is a mean and needn't be a level. Weight in a distant band can pull a mark far out, and the centre too.", "Densities of states are of both spins, and are converged to about 5%, except beside narrow peaks and in dips. Those at the Fermi level are averaged over about 0.1 eV, so beside a steep edge they take in its tail.", "The rest of the states lies in shells that aren't named, such as most elements' outer s, or in no orbital, as between the atoms. Most metals' empty p shells aren't projected on, so their neighbours' counts and shares take in part of that weight.", "The d shell of La is wide enough to take in part of the neighbours' states, so its weight in the filled states and at the Fermi level can be too high.", "The f shell of La is empty in the free atom, so its count is mixed in from other states, and its weight in the filled states and at the Fermi level depends much on the projection.", "These states are calculated without spin–orbit coupling, which would split Au 5d and Sn 5p."], "structure": {"cell": {"a": 4.457, "b": 4.544, "c": 18.655}, "sites": [["La", "1a", 0, 0, 0], ["La", "1b", 0, 0.5, 0.4854], ["La", "1c", 0.5, 0, 0.2053], ["La", "1d", 0.5, 0.5, 0.6982], ["Au", "1a", 0, 0, 0.7703], ["Sn", "1a", 0, 0, 0.349], ["Sn", "1a", 0, 0, 0.6273], ["Sn", "1b", 0, 0.5, 0.1555], ["Sn", "1b", 0, 0.5, 0.8608], ["Sn", "1c", 0.5, 0, 0.5298], ["Sn", "1c", 0.5, 0, 0.8611], ["Sn", "1d", 0.5, 0.5, 0.0548], ["Sn", "1d", 0.5, 0.5, 0.342]], "relaxed_in": "r²SCAN", "starting_structure": "a calculated one from the Alexandria database"}, "values": {"filled_shells": {"La 5d": {"electrons_per_atom": 2.2, "centre_eV": -1.96, "lower_mark_eV": -6.8, "upper_mark_eV": -0.4}, "La 4f": {"electrons_per_atom": 0.1, "centre_eV": -1.37, "lower_mark_eV": -4.9, "upper_mark_eV": -0.2}, "Au 5d": {"electrons_per_atom": 9.6, "centre_eV": -5.28, "lower_mark_eV": -6.5, "upper_mark_eV": -4.0}, "Sn 5s": {"electrons_per_atom": 1.4, "centre_eV": -7.04, "lower_mark_eV": -9.2, "upper_mark_eV": -3.2}, "Sn 5p": {"electrons_per_atom": 2.7, "centre_eV": -2.24, "lower_mark_eV": -6.5, "upper_mark_eV": -0.6}}, "states_at_the_fermi_level_per_eV_per_atom": 0.34, "mean_states_per_eV_per_atom_in_ranges_from_the_fermi_level": {"−1.5 to 0 eV": 0.74, "−0.3 to 0 eV": 0.43, "0 to 0.3 eV": 0.37, "0 to 1.5 eV": 0.51}, "shares_at_the_fermi_level_percent": {"Sn 5p": 47, "La 5d": 39, "La 4f": 5, "Sn 5s": 4, "Au 5d": 1, "the rest": 3}, "states_at_the_fermi_level_per_eV_per_atom_of_its_element": {"La 5d": 0.43, "La 4f": 0.061, "Au 5d": 0.056, "Sn 5s": 0.023, "Sn 5p": 0.26}}, "ground_state": {"method": "r²SCAN", "program": "our DFT code", "energy_above_hull_meV_per_atom": 24, "magnetic_order": "none"}, "notes_on_the_results": {"notes": ["Within 1.5 eV of the Fermi level the density of states, per eV and atom and averaged over about 0.1 eV, is highest (1.30) at the upper end of that range. Within 1.5 eV of the Fermi level it is lowest (0.29) at +0.55 eV."]}, "run_times": {"this_property": ["Our DFT code, r²SCAN single point with density of states (13 atoms, 192 k-points, 900-point k-mesh for the density of states): 75 s on 16 vCPUs (AMD EPYC)."]}}